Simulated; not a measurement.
{"formula": "BaPd3As2", "space_group": "C2/m", "property": "Bader charges", "method": {"name": "r²SCAN, with Bader's analysis of the density", "program": "our DFT code", "known_error": "In our tests on over 100 crystals, our DFT code's and VASP's mean charges of an element differed by 0.01 e in the median, and by about 0.3 e at most, in perchlorates, where our DFT code's match a calculation with all the electrons."}, "notes": ["Sites are numbered by element in the order of the structure's list, and are given only where an element's atoms differ by 0.05 e or more.", "A Bader charge is not an oxidation state: in a salt it's usually smaller, and in an alloy it also counts how the atoms share the space.", "Our own script averages the atoms' charges, and gives any maximum of the density on a bond between two like atoms of a non-metal or metalloid to those atoms.", "Electrons between the atoms, as in an electride, count as an atom's unless the density has a maximum there."], "values": {"mean_charges_e": {"Ba": 1.28, "Pd": -0.2, "As": -0.34}, "charges_of_unlike_sites_e": {"Pd1": -0.18, "Pd2": -0.18, "Pd3": -0.25, "As1": -0.31, "As2": -0.37}, "mean_basin_volumes_Å3": {"Ba": 25.9, "Pd": 18.2, "As": 20.6}}, "structure": {"cell": {"a": 16.014, "b": 4.192, "c": 7.903, "beta": 113.36}, "sites": [["Ba", "4i", 0.1536, 0, 0.0683], ["Pd", "4i", 0.0469, 0, 0.3728], ["Pd", "4i", 0.315, 0, 0.5587], ["Pd", "4i", 0.4102, 0, 0.3328], ["As", "4i", 0.1838, 0, 0.6621], ["As", "4i", 0.4781, 0, 0.813]], "relaxed_in": "r²SCAN", "starting_structure": "a calculated one from the Alexandria database"}, "ground_state": {"method": "r²SCAN", "program": "our DFT code", "energy_above_hull_meV_per_atom": 40, "magnetic_order": "none"}, "run_times": {"this_property": ["Our DFT code, r²SCAN single point with Bader charges (12 atoms, 384 k-points): 22 s on 16 vCPUs (AMD EPYC)."]}}